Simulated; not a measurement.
{"formula": "ErH3", "space_group": "P-3c1", "property": "optical response and colour of a metal", "method": {"name": "r²SCAN", "program": "our DFT code", "known_error": "In our tests on 21 metals, its reflectance near 633 nm missed the measured one by 4 percentage points in the median, but by 19 to 28 in copper, TiN and AuAl₂, and in an earlier test by 38 in VN."}, "notes": ["The spectrum is that of independent particles, without local fields or spin–orbit coupling. The free electrons' damping isn't calculated, but taken as 0.1 eV. The transitions between bands are smeared by 0.1 eV, and their lifetimes, which would smooth peaks and dips, are left out.", "A reflectance is a flat surface's at normal incidence, and the colour is that of its mirror reflection in daylight. They and ε are means over polarisations. The film is free-standing and has that mean ε, and the sunlight is AM1.5G. The sphere is far smaller than the wavelength, and a value for a range is a mean over photon energy.", "The 4f electrons of Er are held in the core, so every transition from or to them is missing.", "The remaining notes are on the crystal's structure and ground state.", "Er is calculated as trivalent, with its 4f electrons held in the core, so their moment and levels are left out. Its PAW file is pslibrary's, regenerated with an added f projector that was set by agreement with VASP."], "caution": "Some of these results are doubtful; see the notes after them.", "values": {"unscreened_plasma_energy_of_free_electrons_eV": null, "polarisation_of_plasmon_and_onset": "none, as they are those of the mean ε", "lowest_plasmon_eV": null, "interband_onset_eV": 2.1, "reflectance_percent": {"450 nm": 28, "550 nm": 26, "633 nm": 25, "650 nm": 24}, "permittivity_at_633_nm": {"ε1": 8.8, "ε2": 0.26}, "interband_ε2": {"0.5 eV": 0.0, "0.75 eV": 0.0, "1 eV": 0.0, "1.25 eV": 0.0, "1.5 eV": 0.01, "2 eV": 0.47, "3 eV": 7.6, "5 eV": 6.5}, "colour_CIELAB": {"L*": 58, "a*": 1, "b*": -4, "C*": 4}, "sunlight_absorbed_by_an_opaque_piece_percent": 77, "daylight_through_a_10_nm_film_percent": 74, "width_of_hyperbolic_range_eV": 0.0, "absorption_of_a_small_sphere_in_water_um2_per_um3": {"400 to 700 nm": 3.4, "700 to 1350 nm": 0.01}, "mean_interband_ε2_from_800_to_2500_nm": 0.0}, "structure": {"cell": {"a": 6.219, "c": 6.497}, "sites": [["Er", "6f", 0.3375, 0, 0.25], ["H", "2a", 0, 0, 0.25], ["H", "4d", "1/3", "2/3", 0.1876], ["H", "12g", 0.0321, 0.3529, 0.9095]], "relaxed_in": "r²SCAN", "starting_structure": "a calculated one from the Materials Project"}, "ground_state": {"method": "r²SCAN", "program": "our DFT code", "energy_above_hull_meV_per_atom": 0, "magnetic_order_without_4f_moments": "none"}, "notes_on_the_results": {"notes": ["In this method it is a semimetal, whose few free carriers depend on how the Fermi level is smeared. Their plasma energy comes out about 0.3 eV (0.3 across c and 0.4 along c), which is too rough to count as a value, and the plasmon gets none either.", "Up to 8 eV, the mean ε₂ of the transitions between bands has local peaks of 7.2 at 3.1 eV and 7.3 at 4.5 eV. It first reaches 1 at 2.10 eV.", "At 633 nm, depending on the polarisation, it reflects 24% across c and 27% along c, a contrast of 3 points.", "The absorption of a small sphere of it in water has no strong, clear peak between 0.5 and 5 eV, but rises to 39 μm² per μm³ by 5 eV. The sphere's plasmon needs ε₁ near −3.5 and a small ε₂.", "The remaining notes are on the crystal's structure and ground state.", "The ground state's bands, in r²SCAN, touch or overlap only slightly, and that functional can close a real gap."]}, "run_times": {"this_property": ["Our DFT code, r²SCAN single point with independent-particle optics (24 atoms, 180 k-points, 106 empty bands): 38 min on 4 vCPUs (AMD EPYC)."]}}